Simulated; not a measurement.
{"formula": "Rb2LiErCl6", "space_group": "Fm-3m", "property": "orbital make-up of the electronic states", "method": {"name": "r²SCAN+rVV10, with Löwdin's projections of the states", "program": "our DFT code", "known_error": "In our tests on 61 crystals, our DFT code and VASP agreed within 0.05 eV on a centre and 1 point on a share nine times in ten, but another choice of orbitals often changes a share by 10 to 60% of itself, and typically moves a centre by 0.1 eV, or by 0.3 for an early metal's d and 0.7 for a metal's p."}, "notes": ["Our DFT code projects the states on free atoms' orbitals, made orthogonal by Löwdin's method, and our own script averages over energy, so counts and shares are approximate.", "A shell's centre is the mean energy of the middle 80% of its filled states, over all its element's atoms, and its marks are the means around their 10% and 90% points. Its count includes its share of the bonds, so a formally empty shell has one too.", "Energies are from the valence-band top, and states are counted down to −17 eV. A shell may have gaps between its marks, so its centre is a mean and needn't be a level. Weight in a distant band can pull a mark far out, and the centre too.", "The shares of the highest filled and the lowest empty state are means over any states that are degenerate with them. Those within 0.3 eV can differ, since a flatter band nearby can outweigh that state.", "The rest of the states lies in shells that aren't named, such as most elements' outer s, or in no orbital, as between the atoms. Most metals' empty p shells aren't projected on, so their neighbours' counts and shares take in part of that weight.", "The d shell of Er is wide enough to take in part of the neighbours' states, so its weight in the filled states can be too high.", "These states are calculated without spin–orbit coupling, which would split Rb 4p.", "The remaining notes are on the crystal's structure and ground state.", "Er is calculated as trivalent, with its 4f electrons held in the core, so their moment and levels are left out. Its PAW file is pslibrary's, regenerated with an added f projector that was set by agreement with VASP.", "The gap in r²SCAN+rVV10 is usually too narrow, but the 4f levels that are left out, above all Pr's and Tb's, can really lie inside a wide gap, and make the real one narrower still."], "structure": {"cell": {"a": 10.198}, "sites": [["Rb", "8c", 0.25, 0.25, 0.25], ["Li", "4a", 0, 0, 0], ["Er", "4b", 0.5, 0.5, 0.5], ["Cl", "24e", 0.2469, 0, 0]], "relaxed_in": "r²SCAN+rVV10", "starting_structure": "a calculated one from the Materials Project"}, "values": {"filled_shells": {"Rb 4p": {"electrons_per_atom": 6.0, "centre_eV": -8.6, "lower_mark_eV": -8.6, "upper_mark_eV": -8.6}, "Er 5d": {"electrons_per_atom": 1.8, "centre_eV": null, "lower_mark_eV": null, "upper_mark_eV": -1.2}, "Cl 3p": {"electrons_per_atom": 5.6, "centre_eV": -1.24, "lower_mark_eV": -2.4, "upper_mark_eV": -0.3}}, "shares_within_0.3_eV_of_the_valence_band_top_percent": {"Cl 3p": 99, "the rest": 1}, "shares_within_0.3_eV_of_the_conduction_band_bottom_percent": {"Er 5d": 76, "Cl 3p": 10, "the rest": 14}, "shares_of_the_highest_filled_state_percent": {"Cl 3p": 100}, "shares_of_the_lowest_empty_state_percent": {"Er 5d": 73, "Cl 3p": 10, "the rest": 17}}, "ground_state": {"method": "r²SCAN+rVV10", "program": "our DFT code", "energy_above_hull_meV_per_atom": 0, "magnetic_order_without_4f_moments": "none"}, "notes_on_the_results": {"notes": ["Part of Er 5d lies far down, among the s bands, which pull its lower mark down to −13.4 eV, and can pull its centre too, which comes out at −3.64 eV, so neither is given as a value.", "The highest energy at which Rb 4p holds most of the states is −8.54 eV, and the next band begins 5.15 eV above that."]}, "run_times": {"this_property": ["Our DFT code, r²SCAN+rVV10 single point with density of states (10 atoms, 5×5×5 k-mesh, 10×10×10 k-mesh for the density of states): 11 s on 16 vCPUs (Intel Xeon)."]}}